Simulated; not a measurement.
{"formula": "C10H8ClMnN3O2", "space_group": "P-1", "property": "Bader charges", "method": {"name": "r²SCAN+rVV10, with Bader's analysis of the density", "program": "our DFT code", "known_error": "In our tests on over 100 crystals, our DFT code's and VASP's mean charges of an element differed by 0.01 e in the median, and by about 0.3 e at most, in perchlorates, where our DFT code's match a calculation with all the electrons."}, "notes": ["Sites are numbered by element in the order of the structure's list, and are given only where an element's atoms differ by 0.05 e or more.", "A Bader charge is not an oxidation state: in a salt it's usually smaller, and in an alloy it also counts how the atoms share the space.", "Our own script averages the atoms' charges, and gives any maximum of the density on a bond between two like atoms of a non-metal or metalloid to those atoms.", "The remaining notes are on the crystal's structure and ground state.", "Without a U, the gap in r²SCAN+rVV10 of a compound with moments on an open d shell can be several times too narrow.", "r²SCAN+rVV10 can choose the wrong magnetic order, or give one to a crystal that really has none."], "structure": {"cell": {"a": 7.579, "b": 7.927, "c": 9.268, "alpha": 94.69, "beta": 105.12, "gamma": 99.72}, "sites": [["Mn", "2i", 0.1581, 0.0833, 0.176], ["C", "2i", 0.1128, 0.7172, 0.9602], ["C", "2i", 0.1365, 0.2859, 0.4849], ["C", "2i", 0.1641, 0.3209, 0.6391], ["C", "2i", 0.2331, 0.2029, 0.7308], ["C", "2i", 0.2439, 0.0304, 0.5103], ["C", "2i", 0.2739, 0.0556, 0.6659], ["C", "2i", 0.2763, 0.6752, 0.0771], ["C", "2i", 0.28, 0.8794, 0.4317], ["C", "2i", 0.334, 0.7277, 0.479], ["C", "2i", 0.3349, 0.6308, 0.3484], ["O", "2i", 0.0312, 0.612, 0.8479], ["O", "2i", 0.0749, 0.8691, 0.9807], ["N", "2i", 0.1753, 0.1445, 0.4206], ["N", "2i", 0.2514, 0.8742, 0.2823], ["N", "2i", 0.2832, 0.7221, 0.2333], ["H", "2i", 0.08, 0.3714, 0.4075], ["H", "2i", 0.1298, 0.4361, 0.6872], ["H", "2i", 0.2554, 0.2257, 0.8519], ["H", "2i", 0.275, 0.5375, 0.0615], ["H", "2i", 0.329, 0.9609, 0.7338], ["H", "2i", 0.3685, 0.6941, 0.592], ["H", "2i", 0.3666, 0.505, 0.3266], ["H", "2i", 0.4027, 0.744, 0.055], ["Cl", "2i", 0.42, 0.2585, 0.1398]], "relaxed_in": "r²SCAN+rVV10", "starting_structure": "a measured one from the Crystallography Open Database"}, "values": {"mean_charges_e": {"Mn": 1.49, "C": 0.39, "O": -1.28, "N": -1.0, "H": 0.12, "Cl": -0.74}, "charges_of_unlike_sites_e": {"C1": 1.74, "C2": 0.52, "C3": -0.02, "C4": -0.05, "C5": 0.53, "C6": -0.02, "C7": 0.33, "C8": 0.48, "C9": -0.02, "C10": 0.41, "N1": -1.36, "N2": -0.81, "N3": -0.85}, "mean_basin_volumes_Å3": {"Mn": 12.1, "C": 9.5, "O": 16.9, "N": 11.9, "H": 6.0, "Cl": 34.3}}, "ground_state": {"method": "r²SCAN+rVV10", "program": "our DFT code", "energy_above_hull_meV_per_atom": 225, "magnetic_order": "antiferromagnetic"}, "notes_on_the_results": {"notes": ["The remaining notes are on the crystal's structure and ground state.", "Its volume ends 6% smaller than in the measured structure from which it began. The calculation leaves out thermal and zero-point expansion."]}, "run_times": {"this_property": ["Our DFT code, r²SCAN+rVV10 single point with Bader charges (50 atoms, 80 k-points, spin-polarised): 2.0 min on 16 vCPUs (AMD EPYC)."]}}